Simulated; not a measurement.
{"formula": "LiHgUCl6", "space_group": "P312", "property": "magnetic ordering temperature, exchange couplings and magnons", "method": {"name": "r²SCAN+rVV10 fit to collinear orders' energies, with a classical Monte Carlo", "program": "The DFT code and UppASD 6.0.2", "known_error": "Our tests had too few crystals with such spins to give its error."}, "notes": ["The couplings are from the energies of collinear orders, with the relaxed crystal held. 10 runs were made, in cells of up to 36 atoms. The k-meshes have 12 to 32 points.", "The Curie–Weiss temperature is much rougher than an ordering temperature, and can have the wrong sign where couplings compete.", "With the same couplings, quantum spins S would have mean-field and Curie–Weiss temperatures (S + 1)/S times as large as these classical ones.", "The remaining notes are on the crystal's structure and ground state.", "A partly filled 5f shell has several states in r²SCAN, and a calculation can end in one that is up to 0.1 eV per atom above the lowest, with another gap and another ranking of the magnetic orders. In our tests against measurement, r²SCAN bound uranium's fluorides and chlorides too strongly, by 0.06 to 0.24 eV per atom, and most at its highest valences.", "The ground state's moments on uranium are the spins alone, without the orbital moments that spin–orbit coupling brings. The real moments on uranium, and their order, may be quite different, or they may vanish.", "r²SCAN puts the filled 5f levels of uranium too high and the empty ones too low, so the real gap may be much wider than r²SCAN's, as it was by 1.5 to 2 eV in our tests of three dioxides.", "With spin–orbit coupling a gap in r²SCAN+rVV10 is usually too narrow, so it needn't be nearer the real one than the gap without.", "r²SCAN+rVV10 can choose the wrong magnetic order, or give one to a crystal that really has none."], "caution": "Some of these results are doubtful; see the notes after them.", "structure": {"cell": {"a": 6.433, "c": 8.201}, "sites": [["Li", "1a", 0, 0, 0], ["Hg", "1d", "1/3", "2/3", 0.5], ["U", "1e", "2/3", "1/3", 0], ["Cl", "6l", 0.3362, 0.0183, 0.1769]], "relaxed_in": "r²SCAN+rVV10", "starting_structure": "a calculated one from the Alexandria database"}, "values": {"neel_temperature_K": null}, "ground_state": {"method": "r²SCAN+rVV10", "program": "dft", "energy_above_hull_meV_per_atom": 124, "magnetic_order": "antiferromagnetic"}, "notes_on_the_results": {"notes": ["The fit is too poor for any of the figures below to be given as a value. Such a misfit comes from couplings of more than two spins, from orbitals that are filled differently in different orders, or from longer couplings than could be fitted.", "They are fitted to E = −Σ J e·e over pairs of unit vectors, so a positive J favours parallel spins. There are 2 couplings, out to 8.2 Å, which take in those of longer bonds. Of the couplings, 1 is too small to tell from none, and taken as none. The fit misses the energies by 0.15 meV per spin, where those energies span 0.86 meV per spin. The spins are U 1.0 μB, by the orders' net moments. Spin–orbit coupling is left out, and the functional describes the f moments of U badly, so what follows may be far from the truth.", "The chief couplings in meV, each with the first atom's number of such neighbours and how their spins lie: U–U −0.30 (2 at 8.20 Å, opposed).", "All of one atom's couplings add up to: U +0.61 meV. In such a sum each counts as positive where it favours this order. In the model, parallel spins lie 0.61 meV per spin above this order, with the structure held.", "In the model this order is stable against every small turn, so no spiral, canting or other order lies lower.", "In a classical Monte Carlo (UppASD) it orders at 0.08 K, against 2.4 K in mean field. Its couplings of over a twentieth of the strongest join the spins only into chains. The Monte Carlo's figure then rests on what little holds the order together, and on the shape of the sample that was simulated, so it isn't given as a value. Whether and where the real crystal orders would also depend on quantum fluctuations and on the anisotropy, which is left out. The Curie–Weiss temperature is −2.4 K for these classical spins.", "Magnons, by UppASD's linear spin-wave theory without anisotropy: their band is 1.2 meV wide, and long waves travel at 1.5 km/s in the fastest direction. The long waves' speed in the slowest direction couldn't be settled. But the long waves depend too much on distant couplings for that to be given as a value.", "The remaining notes are on the crystal's structure and ground state.", "The crystal's strongest bonds, judged by their lengths, formed layers before its relaxation, and now form a three-dimensional network."]}, "run_times": {"this_property": ["r²SCAN+rVV10 single point, 10 runs (spin-polarised): from 6 s (18 atoms, 32 k-points) to 32 s (36 atoms, 12 k-points) on 16 vCPUs, summing to 3.2 min.", "UppASD, classical Heisenberg Monte Carlo temperature scan with the model's ground state and spin waves (2 spins and 2 couplings per cell, supercells of some thousands of spins): 23 s on 16 vCPUs (AMD EPYC).", "Together these used 57 vCPU-minutes."]}}